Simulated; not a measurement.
{"formula": "Na2Hg2OsO6", "space_group": "C2/m", "property": "electric field gradients and quadrupole couplings", "method": {"name": "r²SCAN", "program": "dft", "known_error": "These runs use's own PAW data, which differ from the ground state's."}, "notes": ["The gradients are for atoms at rest. Vzz is the tensor's principal value of largest size. A coupling is the size of eQVzz/h, for the isotope's tabulated quadrupole moment Q (Stone, IAEA, INDC(NDS)-0833, 2021). A site's number counts its element's sites in the structure's order.", "Spin–orbit coupling is left out, which can move the gradients at and beside Hg and Os. In our tests it moved some heavy elements' by next to nothing, and Bi's in Bi₂Se₃ by over half.", "We haven't compared a gradient at Hg and Os with measurement, so the known error doesn't cover it."], "values": {"sites": {"Na": {"Vzz_1e21_V_per_m2": 0.99, "asymmetry": 0.1, "isotope": "23Na", "quadrupole_coupling_size_MHz": 2.48, "highest_NQR_line_MHz": 1.24}, "Hg": {"Vzz_1e21_V_per_m2": -72.0, "asymmetry": 0.02, "Vzz_axis": "towards a neighbouring O", "isotope": "201Hg", "quadrupole_coupling_size_MHz": 674, "highest_NQR_line_MHz": 337}, "Os": {"Vzz_1e21_V_per_m2": -26.0, "asymmetry": 0.2, "isotope": "189Os", "quadrupole_coupling_size_MHz": 541, "highest_NQR_line_MHz": 272}, "O1": {"Vzz_1e21_V_per_m2": -4.94, "asymmetry": 0.21, "isotope": "17O", "quadrupole_coupling_size_MHz": 3.06, "highest_NQR_line_MHz": 0.909}, "O2": {"Vzz_1e21_V_per_m2": 12.9, "asymmetry": 0.65, "isotope": "17O", "quadrupole_coupling_size_MHz": 7.96, "highest_NQR_line_MHz": 2.23}}}, "structure": {"cell": {"a": 5.592, "b": 10.378, "c": 6.515, "beta": 111.37}, "sites": [["Na", "4g", 0, 0.3303, 0], ["Hg", "4h", 0, 0.1391, 0.5], ["Os", "2a", 0, 0, 0], ["O", "4i", 0.3328, 0, 0.1534], ["O", "8j", 0.0527, 0.147, 0.8187]], "relaxed_in": "r²SCAN", "starting_structure": "a calculated one from the Alexandria database"}, "ground_state": {"method": "r²SCAN", "program": "dft", "energy_above_hull_meV_per_atom": 36, "magnetic_order": "none"}, "notes_on_the_results": {"notes": ["The remaining notes are on the crystal's structure and ground state.", "At its size, the gap in r²SCAN is typically 20 to 40% too narrow, by our tests, and can be under half the real one."]}, "run_times": {"this_property": ["r²SCAN single point with electric field gradients (11 atoms, 240 k-points): 13 s on 4 vCPUs (Intel Xeon)."]}}